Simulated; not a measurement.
{"formula": "CaGd4ON4", "space_group": "I4/m", "property": "magnetic ground state among collinear orders", "method": {"name": "r²SCAN", "program": "dft", "known_error": "On compounds whose moments are Gd's in our tests, it told rightly whether a magnet has a net moment or is an antiferromagnet in 74 of 88, and gave a net moment to 14 of the 68 antiferromagnets. Its competing phases and elements may have used any of our builds. Put on one zero, their energies agreed within 0.13 meV per atom in nine of ten, but about one magnetic run in fifty ended in another state."}, "notes": ["The moments are spins alone, and a site's is that within a sphere whose radius is about 0.4 of its atom's shortest bond."], "caution": "Some of these results are doubtful; see the notes after them.", "structure": {"cell": {"a": 7.84, "c": 4.945}, "sites": [["Ca", "2a", 0, 0, 0], ["Gd", "8h", 0.1969, 0.3969, 0], ["O", "2b", 0, 0, 0.5], ["N", "8h", 0.1033, 0.6927, 0]], "relaxed_in": "r²SCAN", "starting_structure": "a calculated one, made by putting other elements into a structure from the Materials Project or the Crystallography Open Database and relaxing it with the learned potential PET-OMat"}, "values": {"magnetic_order": "ferromagnetic", "kind_of_order_is_decided_in_this_method": true, "net_moment_μB_per_formula_unit": 28.0, "magnetisation_T": 2.15, "site_moments_μB": {"Gd": 6.91, "N": -0.11}, "list_of_orders": [{"order": "parallel spins", "energy_meV_per_magnetic_atom": 0}, {"order": "spins opposed in 1/7 of the Gd–Gd pairs at 3.49 Å, half at 4.91 Å, none at 4.94 Å and all at 5.02 Å", "energy_meV_per_magnetic_atom": 2.3}, {"order": "spins opposed in 3/7 of the Gd–Gd pairs at 3.49 Å, half at 4.91 Å, none at 4.94 Å and all at 5.02 Å", "energy_meV_per_magnetic_atom": 3.5}, {"order": "spins opposed in 2/7 of the Gd–Gd pairs at 3.49 Å, all at 4.91 Å, none at 4.94 Å and none at 5.02 Å", "energy_meV_per_magnetic_atom": 4.4}, {"order": "spins opposed in half of the Gd–Gd pairs at 3.49 Å, all at 4.91 Å, all at 4.94 Å and all at 5.02 Å", "energy_meV_per_magnetic_atom": 5.4}]}, "ground_state": {"method": "r²SCAN", "program": "dft", "energy_above_hull_meV_per_atom": 36}, "notes_on_the_results": {"notes": ["By their coarse meshes of k-points, the list's energies can be several meV off.", "The pairs that O or N bridges at over 140° are Gd–N–Gd at 4.91 Å (176°) and 4.94 Å (178°); and Gd–O–Gd at 5.02 Å (180°).", "This is the lowest state found from 12 collinear starts. The list's distances and energies, per Gd, are from rougher runs with fewer k-points, on the structure relaxed from parallel spins. With the full k-points, and relaxed only where that promised a gain, the best other state lies 2.3 meV per Gd higher. The gap depends on the magnetic order: on the k-points of the final runs in r²SCAN, an order with opposed spins at +2.3 meV per Gd has a gap about 0.4 eV wider than the given order's. The list leaves out further states, from +4.8 up.", "In r²SCAN, a gap as narrow as this crystal's is often half the real one, or less."]}}